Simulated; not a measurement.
{"formula": "Mg4NiO4(OH)2", "space_group": "P-3m1", "property": "electric field gradients and quadrupole couplings", "method": {"name": "r²SCAN+U+rVV10 (U = 2.4 eV on Ni)", "program": "our DFT code", "known_error": "In our tests on 74 crystals, none a known magnet or with a U, 83 quadrupole couplings lay typically 10% from the measured ones, but small ones can be far off, and in four salts with nearly degenerate d orbitals Fe's Mössbauer splittings were mostly 1.6 to 3 times too large."}, "notes": ["The gradients are for atoms at rest. Vzz is the tensor's principal value of largest size. A coupling is the size of eQVzz/h, for the isotope's tabulated quadrupole moment Q (Stone, IAEA, INDC(NDS)-0833, 2021). A site's number counts its element's sites in the structure's order.", "The gradient at Ni is less sure than the known error says. In our repeats of gradients over 0.3 × 10²¹ V/m² that passed our other checks, our DFT code's and VASP's sizes differed by over a quarter at 17 of 48 sites of Ni and 12 of 44 of Ir, against 4% of all others.", "The gradients are those of the magnetic state, whose order, uneven filling of the orbitals or slight distortion can give a site a gradient or an asymmetry that the structure's symmetry forbids. Where it makes a site's atoms differ, the largest is given. An NQR line leaves out the hyperfine field of that order, which would split it.", "Our tests had no ²H. Where water or a CH₃, NH₃ or NH₄ group turns, a measured coupling is an average, and can be far smaller.", "The remaining notes are on the crystal's structure and ground state.", "In our tests on oxides of divalent Mn or Ni, the gap in r²SCAN with a U was mostly too narrow, by up to 1.8 eV.", "r²SCAN+U+rVV10 can choose the wrong magnetic order, or give one to a crystal that really has none."], "caution": "The crystal's structure or ground state is in some doubt; see the notes after the results.", "values": {"sites": {"Mg1": {"Vzz_1e21_V_per_m2": 0.2, "asymmetry": 0.0, "Vzz_axis": "along c", "isotope": "25Mg", "quadrupole_coupling_size_MHz": 0.974, "highest_NQR_line_MHz": 0.292}, "Mg2": {"Vzz_1e21_V_per_m2": 0.085, "asymmetry": 0.0, "Vzz_axis": "along c", "isotope": "25Mg", "quadrupole_coupling_size_MHz": 0.409, "highest_NQR_line_MHz": 0.123}, "Ni": {"Vzz_1e21_V_per_m2": 0.072, "asymmetry": 0.0, "isotope": "61Ni", "quadrupole_coupling_size_MHz": 0.283, "highest_NQR_line_MHz": 0.142}, "O1": {"Vzz_1e21_V_per_m2": -0.66, "asymmetry": 0.0, "isotope": "17O", "quadrupole_coupling_size_MHz": 0.406, "highest_NQR_line_MHz": 0.122}, "O2": {"Vzz_1e21_V_per_m2": 14.3, "asymmetry": 0.0, "isotope": "17O", "quadrupole_coupling_size_MHz": 8.84, "highest_NQR_line_MHz": 2.65}, "O3": {"Vzz_1e21_V_per_m2": -0.72, "asymmetry": 0.0, "isotope": "17O", "quadrupole_coupling_size_MHz": 0.447, "highest_NQR_line_MHz": 0.134}, "H": {"Vzz_1e21_V_per_m2": 4.62, "asymmetry": 0.0, "isotope": "2H", "quadrupole_coupling_size_MHz": 0.319, "highest_NQR_line_MHz": 0.239}}}, "structure": {"cell": {"a": 3.003, "c": 14.472}, "sites": [["Mg", "2d", "1/3", "2/3", 0.1642], ["Mg", "2d", "1/3", "2/3", 0.6684], ["Ni", "1a", 0, 0, 0], ["O", "2c", 0, 0, 0.2478], ["O", "2d", "1/3", "2/3", 0.405], ["O", "2d", "1/3", "2/3", 0.9171], ["H", "2d", "1/3", "2/3", 0.4712]], "relaxed_in": "r²SCAN+U+rVV10 (U = 2.4 eV on Ni)", "starting_structure": "a calculated one, made by putting other elements into a structure from the Materials Project or the Crystallography Open Database and relaxing it with the learned potential PET-OMat"}, "ground_state": {"method": "r²SCAN+U+rVV10", "program": "our DFT code", "energy_above_hull_meV_per_atom": 24, "magnetic_order": "ferromagnetic", "kind_of_order_is_decided_in_this_method": false}, "notes_on_the_results": {"notes": ["The remaining notes are on the crystal's structure and ground state.", "The magnetic order is undecided, since the lowest states are too close to rank with confidence."]}, "run_times": {"this_property": ["Our DFT code, r²SCAN+U+rVV10 single point with electric field gradients (13 atoms, 450 k-points, spin-polarised): 28 s on 16 vCPUs (Intel Xeon)."]}}